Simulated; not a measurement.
{"formula": "GaMoO4F", "space_group": "P4/nmm", "property": "elastic stiffness", "method": {"name": "r²SCAN, from the stresses under strains of about 1% with the atoms relaxed, at 0 K", "program": "dft", "known_error": "In our tests of r²SCAN on semiconductors and insulators without moments, the bulk modulus was typically 6% from the measured one (167 crystals), and the shear modulus 4%, mostly too high (57)."}, "notes": ["The constants are the independent ones, in Voigt's notation, with x along a and y in the plane of a and b.", "The first three moduli are a polycrystal's, as Hill's means of Reuss's and Voigt's bounds, and they give the sound speeds and the Debye temperature. The hydrostatic bulk modulus is a single crystal's, in the limit of zero pressure. The minimum conductivity is Cahill's estimate of what vibrations alone would carry in the same solid fully disordered, at high temperature, and isn't the crystal's.", "An elastically stable crystal can still have unstable vibrations.", "The remaining notes are on the crystal's structure and ground state.", "In a wide-gap oxide of Ti, V, Nb, Ta, Mo or W, the gap in r²SCAN is typically 0 to 15% below the measured edge of absorption, by our tests."], "values": {"bulk_modulus_GPa": 108, "shear_modulus_GPa": 50.6, "young_modulus_GPa": 131, "poisson_ratio": 0.3, "elastically_stable": true, "elastic_constants_GPa": {"C11": 233, "C12": 82.9, "C13": 62.4, "C33": 135, "C44": 39.8, "C66": 50.9}, "density_g_per_cm3": 4.52, "hydrostatic_bulk_modulus_GPa": 104, "bulk_modulus_bounds_GPa": [104, 113], "shear_modulus_bounds_GPa": [48.8, 52.4], "universal_anisotropy_index": 0.46, "bulk_over_shear_modulus": 2.14, "young_moduli_along_x_y_z_GPa": [190, 190, 111], "linear_compressibilities_along_x_y_z_per_TPa": [2.08, 2.08, 5.46], "longitudinal_sound_speed_km_per_s": 6.23, "transverse_sound_speed_km_per_s": 3.34, "mean_sound_speed_km_per_s": 3.73, "debye_temperature_K": 472, "minimum_lattice_thermal_conductivity_W_per_m_K": 1.3}, "structure": {"origin_choice": 2, "cell": {"a": 6.774, "c": 3.977}, "sites": [["Ga", "2c", 0.25, 0.25, 0.2578], ["Mo", "2a", 0.75, 0.25, 0], ["O", "8i", 0.25, 0.5345, 0.2478], ["F", "2c", 0.25, 0.25, 0.7467]], "relaxed_in": "r²SCAN", "starting_structure": "a calculated one from the Open Quantum Materials Database"}, "ground_state": {"method": "r²SCAN", "program": "dft", "energy_above_hull_meV_per_atom": 19, "magnetic_order": "none"}, "run_times": {"this_property": ["r²SCAN relaxation in a fixed cell for the elastic constants, 3 runs (14 atoms, 90 k-points): from 11 s (5 steps) to 14 s (6 steps) on 16 vCPUs (AMD EPYC), summing to 37 s.", "r²SCAN relaxation in a fixed cell for the elastic constants, 2 runs (14 atoms, 90 k-points): 7 s (1 step) and 24 s (5 steps) on 4 vCPUs (AMD EPYC).", "Together these used 12 vCPU-minutes."]}}